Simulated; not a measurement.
{"formula": "CaAu2F8", "space_group": "Pnnm", "property": "relaxed structure and formation energy", "method": {"name": "r²SCAN", "program": "our DFT code", "known_error": "On oxides and halides in our tests, it missed measured formation enthalpies by 0.07 eV per atom and volumes by 1% on average. Its competing phases and elements may have used any of our builds. Put on one zero, their energies agreed within 0.13 meV per atom in nine of ten, but about one magnetic run in fifty ended in another state."}, "notes": ["The values with spin–orbit coupling rest on a further run, with no atom moved. All the others leave it out. In our tests on six compounds, our DFT code and VASP differed by 0.01 eV per atom on average in the coupling's effect on the formation energy.", "The hull is built from a list of measured and predicted phases of these elements, in the same method. Most of those were relaxed by a learned potential and then loosely by DFT, which in a few left the potential's cell as it was.", "In our tests the cohesive energies of 22 transition metals missed by 0.4 eV per atom on average, and a compound carries its elements' errors in proportion.", "A label such as F1 counts that element's sites, in the structure's order.", "The formation energy is relative to fcc Ca, fcc Au and F₂ molecules.", "In our tests on compounds of Rh, Ir, Pd, Pt or Au with oxygen or a halogen, the gap in r²SCAN was typically 30 to 50% narrower than HSE06's, which may itself be too wide.", "With spin–orbit coupling a gap in r²SCAN is usually too narrow, so it needn't be nearer the real one than the gap without."], "structure": {"cell": {"a": 5.538, "b": 10.962, "c": 5.667}, "sites": [["Ca", "2a", 0, 0, 0], ["Au", "4g", 0.1868, 0.3073, 0], ["F", "8h", 0.1559, 0.1776, 0.2281], ["F", "8h", 0.2146, 0.432, 0.2394]], "relaxed_in": "r²SCAN", "before_relaxation": {"source": "a guess, made by putting other elements into another crystal's structure, and relaxing or resizing it with learned potentials", "space_group": "P2_1/c", "cell": {"a": 5.836, "b": 5.711, "c": 11.539, "beta": 111.16}, "sites": [["Ca", "2a", 0, 0, 0], ["Au", "4e", 0.3554, 0.2111, 0.331], ["F", "4e", 0.0603, 0.1239, 0.1943], ["F", "4e", 0.1752, 0.1904, 0.4433], ["F", "4e", 0.3506, 0.7058, 0.5307], ["F", "4e", 0.4703, 0.7261, 0.2811]]}}, "values": {"formation_energy_eV_per_atom": -2.046, "energy_above_hull_meV_per_atom": 28, "cohesive_energy_eV_per_atom": 3.5, "band_gap_eV": 3.04, "gap_is_direct": true, "least_direct_gap_eV": 3.04, "density_g_per_cm3": 5.66, "volume_Å3_per_atom": 15.64, "magnetic_order": "none", "formation_energy_with_spin_orbit_eV_per_atom": -2.067, "band_gap_with_spin_orbit_eV": 2.84, "least_direct_gap_with_spin_orbit_eV": 2.86, "dimensions_of_bonding": 3, "is_polar": false, "nearest_neighbours_Å": {"Au–F": 1.93, "Ca–F": 2.29}, "neighbours": {"Ca": "8 F (4 at 2.29 and 4 at 2.49 Å) [CaF₈ cube]", "Au": "4 F at 1.93 Å [AuF₄ square, angles 84 to 93°]", "F1": "1 Au at 1.93 Å and 1 Ca at 2.49 Å", "F2": "1 Au at 1.93 Å and 1 Ca at 2.29 Å"}, "shortest_distances_of_other_pairs_Å": {"Ca–Au": 3.52}, "lowest_mixture_of_other_formulas": [{"formula": "AuF3", "space_group": "P6_122", "share_of_atoms": 0.727, "formation_energy_eV_per_atom": -1.152, "structure_is_from": "the Materials Project"}, {"formula": "CaF2", "space_group": "Fm-3m", "share_of_atoms": 0.273, "formation_energy_eV_per_atom": -4.245, "structure_is_from": "the Materials Project"}], "energy_above_that_mixture_meV_per_atom": -50}, "notes_on_the_results": {"notes": ["DFT reaches this structure both by itself and after a learned potential has taken the relaxation's first steps. No distortion of lower symmetry was looked for, except any that an order of spins or orbitals brings, so the crystal may be unstable against one.", "The crystal's relaxation began in space group P2_1/c with 22 atoms in the primitive cell, and ended within 0.03 Å of the higher symmetry of space group Pnnm.", "Through its 8 F, Ca shares edges with 2 Au, and corners with 4 Au. Through its 4 F, Au shares an edge with 1 Ca, and corners with 2 Ca.", "The crystal lies 28 meV per atom above another structure of this formula, one built by analogy with a form of CdAu₂F₈, in space group P4/mcc. That structure has a formation energy of −2.074 eV per atom and 16.1 Å³ per atom, and is listed with 22 atoms in its primitive cell. On its own mesh of k-points, that structure's gap is 2.6 eV in r²SCAN.", "No moments survive from a start with parallel spins.", "The band gap is direct, at a point near k = (0.03, 0, 0.42). Here k is in the reciprocal axes of the conventional cell."]}, "run_times": {"relaxation_and_ground_state": ["The learned potential PET-MAD, first guess at the structure, which DFT may not use (22 atoms): 28 s on 4 vCPUs (AMD EPYC).", "Our DFT code, r²SCAN single point, 2 runs (22 atoms, 36 k-points, spin-polarised): 6 to 10 s each on 16 vCPUs (AMD EPYC).", "Our DFT code, r²SCAN single point (22 atoms, 18 k-points): 12 s on 4 vCPUs (AMD EPYC).", "Our DFT code, r²SCAN relaxation, 5 runs (22 atoms): from 5 s (18 k-points, 2 steps) to 14 s (36 k-points, 6 steps) on 16 vCPUs (AMD EPYC), summing to 56 s.", "Our DFT code, r²SCAN single point with band energies, 3 runs (22 atoms, 36 k-points): from 7 s (bands at 25 k-points) to 16 s (bands at 73 k-points) on 16 vCPUs (AMD EPYC), summing to 34 s.", "Our DFT code, r²SCAN+SOC single point with band energies, 2 runs (22 atoms, 18 k-points): 19 s (bands at 16 k-points) and 21 s (with a search for the band edges over many further k-points) on 16 vCPUs (AMD EPYC).", "Together these used 42 vCPU-minutes."]}}